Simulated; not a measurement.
{"material": "amorphous P₀.₆Si₀.₄O₂.₃ on GaN", "family": "amorphous insulators on GaN and silicon carbide", "design": {"channel": "GaN", "host": "P", "guest": "Si", "share": 0.4, "nitrogen": 0}, "what": "one cell of amorphous P₀.₆Si₀.₄O₂.₃", "formula": "O76P20Si13", "method": "Quenched from the melt with the learned potential PET-MAD, which also gave the vibrations, and relaxed with its cell in r²SCAN (our DFT code). The gap with vibrations is from one snapshot, so its difference from the gap at rest is noisy. A gap is at Γ. It passes over one filled level for every 20 anions, and up to as many empty ones that are spread over fewer than ten atoms. The optical permittivity is from r²SCAN in VASP.", "check_against_measurements": {"summary": "Barriers for holes were compared with 18 photoemission values from three groups, mostly of simple oxides on GaN. A change of insulator within one group's values was 0.63 eV off, against 1.03 eV for predicting no change, but among the metal oxides alone it was hardly better than predicting no change. Barriers for electrons failed the same check (1.6 eV off, no better than no change), and oxynitrides, the interface's own dipole and the other properties are unchecked.", "properties": {"barrier for holes": {"bar": "missed, with an error in a change of 0.63 eV, where 0.5 was allowed and predicting no change gives 1.03", "least_change_taken_as_resolved": "0.65 eV"}}, "failed": {"barrier for electrons": "an error in a change of 1.63 eV, against a bar of 0.50 and 1.60 for predicting no change"}}, "known_limit": "Against 12 measured cases on GaN and SiC, ten of this method's conduction edges were within about 0.8 eV, as often high as low. MgO's was about 3 eV too low, and that of an oxide of Al and Ti 1.5 eV too high. So a change in the barrier for electrons between insulators was no better than predicting none.", "caveats": ["By our own rule, a cell is partly crystallised if its cations' strongest Bragg peak is over half a perfect crystal's. Glassy ones have 0.15 to 0.4 of it, and some lie between.", "The hybrid's gaps of these glasses can miss those of real films by about 2 eV either way. Silica's is 9.9 eV against a measured 8.9 (Afanas'ev and Stesmans, 2000), and MgO's barriers on GaN are 2.3 eV for holes and 0.1 for electrons, against a measured 1.2 and 2.8 (Supardan and colleagues, 2019)."], "quench_ps": 13.8, "partly_crystallised": false, "density_g_cm3": 1.912, "optical_permittivity_zz": 1.967, "gap_ev": {"r2scan": 5.508, "hse06": 6.604, "dielectric_dependent_pbe0": 10.095, "dielectric_dependent_pbe0_with_vibrations": 9.826}, "cations": {"P": {"anions_around": 4.0, "median_bond_angstrom": 1.565}, "Si": {"anions_around": 4.154, "median_bond_angstrom": 1.623}}, "largest_force_left_ev_angstrom": 0.036, "structure_from_learned_potential": {"lattice_angstrom": [[12.334, 0.0, 0.0], [0.0, 12.334, 0.0], [0.0, 0.0, 12.334]], "sites_fractional": [["P", 0.7837, 0.2025, 0.7102], ["O", 0.5873, 0.1406, 0.1029], ["O", 0.5622, 0.0927, 0.3029], ["O", 0.477, 0.3698, 0.0667], ["Si", 0.8585, 0.2739, 0.938], ["O", 0.2741, 0.2058, 0.4553], ["O", 0.6573, 0.2779, 0.2439], ["Si", 0.8051, 0.0569, 0.8794], ["O", 0.2261, 0.8045, 0.335], ["O", 0.4789, 0.5953, 0.802], ["O", 0.9371, 0.3021, 0.0437], ["O", 0.6616, 0.543, 0.1745], ["O", 0.3585, 0.7241, 0.191], ["Si", 0.4039, 0.5007, 0.3621], ["O", 0.9885, 0.3012, 0.2463], ["P", 0.5776, 0.1903, 0.239], ["O", 0.5629, 0.2435, 0.9295], ["O", 0.1796, 0.7337, 0.8372], ["O", 0.3645, 0.3977, 0.4339], ["O", 0.1303, 0.9529, 0.2218], ["O", 0.9339, 0.4374, 0.7015], ["O", 0.3065, 0.5891, 0.3436], ["O", 0.0343, 0.6548, 0.1641], ["O", 0.2196, 0.0205, 0.4005], ["P", 0.1699, 0.1325, 0.4376], ["O", 0.889, 0.1398, 0.9328], ["P", 0.1852, 0.3972, 0.6498], ["O", 0.7965, 0.0803, 0.7486], ["O", 0.961, 0.7463, 0.3251], ["O", 0.4153, 0.7582, 0.4014], ["O", 0.7497, 0.7614, 0.6281], ["O", 0.6831, 0.0785, 0.9349], ["P", 0.7625, 0.5243, 0.9185], ["Si", 0.9678, 0.9033, 0.9428], ["O", 0.1917, 0.1137, 0.8292], ["P", 0.6466, 0.1788, 0.003], ["P", 0.0156, 0.1775, 0.2632], ["O", 0.4511, 0.4488, 0.2496], ["O", 0.1279, 0.1875, 0.3278], ["O", 0.9742, 0.5352, 0.3231], ["O", 0.6343, 0.9332, 0.6117], ["P", 0.7747, 0.5526, 0.1475], ["O", 0.9867, 0.9445, 0.0653], ["O", 0.0864, 0.6865, 0.4821], ["Si", 0.1616, 0.9165, 0.3421], ["P", 0.9776, 0.3232, 0.7343], ["O", 0.9115, 0.2363, 0.674], ["O", 0.0958, 0.3126, 0.6947], ["O", 0.2073, 0.7761, 0.0602], ["P", 0.4562, 0.3145, 0.9526], ["P", 0.0152, 0.7717, 0.4439], ["O", 0.2236, 0.5823, 0.1259], ["P", 0.2978, 0.6993, 0.08], ["O", 0.8815, 0.617, 0.6176], ["O", 0.912, 0.7922, 0.5184], ["P", 0.1052, 0.571, 0.0983], ["O", 0.6364, 0.5294, 0.9124], ["O", 0.0569, 0.8875, 0.4206], ["O", 0.0835, 0.5928, 0.9774], ["O", 0.2576, 0.9185, 0.8644], ["Si", 0.0682, 0.6869, 0.8841], ["Si", 0.0881, 0.0121, 0.1144], ["O", 0.0629, 0.4576, 0.1222], ["O", 0.8474, 0.9348, 0.9004], ["O", 0.5883, 0.753, 0.5142], ["O", 0.7734, 0.2661, 0.8184], ["O", 0.8497, 0.4532, 0.1595], ["Si", 0.9575, 0.3764, 0.1437], ["P", 0.8232, 0.7005, 0.5431], ["O", 0.0593, 0.9595, 0.8652], ["O", 0.497, 0.5658, 0.4293], ["O", 0.0103, 0.6222, 0.7871], ["O", 0.7426, 0.2521, 0.0222], ["O", 0.7101, 0.2233, 0.6221], ["Si", 0.3228, 0.7186, 0.3177], ["O", 0.9347, 0.1092, 0.3142], ["P", 0.1731, 0.0151, 0.8894], ["P", 0.4071, 0.3519, 0.1784], ["O", 0.29, 0.3511, 0.1653], ["P", 0.6315, 0.8165, 0.6152], ["O", 0.3552, 0.259, 0.9344], ["P", 0.249, 0.8231, 0.7779], ["O", 0.3725, 0.6568, 0.999], ["O", 0.2103, 0.8535, 0.6711], ["O", 0.0935, 0.1306, 0.5267], ["O", 0.3665, 0.7745, 0.784], ["Si", 0.9111, 0.5638, 0.7318], ["O", 0.2944, 0.3298, 0.6367], ["O", 0.5702, 0.7651, 0.7154], ["Si", 0.2802, 0.3283, 0.5009], ["O", 0.4753, 0.4134, 0.8715], ["O", 0.8072, 0.581, 0.8161], ["O", 0.7919, 0.5946, 0.0203], ["O", 0.4202, 0.6656, 0.603], ["O", 0.9834, 0.7739, 0.9311], ["O", 0.8132, 0.4174, 0.9331], ["O", 0.0564, 0.1364, 0.1488], ["P", 0.9531, 0.6354, 0.2657], ["O", 0.1638, 0.3957, 0.5217], ["O", 0.6131, 0.459, 0.7192], ["P", 0.5534, 0.4949, 0.8138], ["O", 0.454, 0.2439, 0.2236], ["O", 0.7766, 0.6545, 0.4456], ["O", 0.8394, 0.648, 0.206], ["Si", 0.455, 0.6994, 0.7241], ["O", 0.9724, 0.3122, 0.8548], ["O", 0.1778, 0.0224, 0.0171], ["Si", 0.4801, 0.6829, 0.4859], ["O", 0.1857, 0.498, 0.7107]]}, "structure_after_r2scan": {"lattice_angstrom": [[13.129, 0.594, 0.285], [0.594, 12.13, 0.384], [0.285, 0.384, 12.044]], "sites_fractional": [["P", 0.7724, 0.2471, 0.7115], ["O", 0.6251, 0.1213, 0.1226], ["O", 0.5904, 0.0843, 0.3296], ["O", 0.4834, 0.3727, 0.0702], ["Si", 0.8459, 0.2969, 0.9404], ["O", 0.2611, 0.1732, 0.4572], ["O", 0.645, 0.2801, 0.2491], ["Si", 0.8246, 0.0801, 0.8714], ["O", 0.2209, 0.7729, 0.3623], ["O", 0.4995, 0.6014, 0.8095], ["O", 0.924, 0.3108, 0.0437], ["O", 0.6752, 0.5637, 0.2158], ["O", 0.3268, 0.6896, 0.1922], ["Si", 0.3985, 0.4582, 0.3795], ["O", 0.9839, 0.2883, 0.2495], ["P", 0.5916, 0.1797, 0.251], ["O", 0.5702, 0.2309, 0.9484], ["O", 0.1896, 0.7249, 0.8226], ["O", 0.3634, 0.3497, 0.4505], ["O", 0.1372, 0.9288, 0.2254], ["O", 0.9271, 0.4895, 0.68], ["O", 0.3027, 0.5541, 0.3669], ["O", 0.0144, 0.6464, 0.1469], ["O", 0.2093, 0.9919, 0.4087], ["P", 0.1632, 0.1087, 0.4466], ["O", 0.8929, 0.1642, 0.9223], ["P", 0.1617, 0.3858, 0.6368], ["O", 0.8053, 0.1191, 0.7404], ["O", 0.9749, 0.7439, 0.3192], ["O", 0.4137, 0.7157, 0.3851], ["O", 0.7096, 0.8097, 0.5628], ["O", 0.7112, 0.0836, 0.9395], ["P", 0.773, 0.5588, 0.9421], ["Si", 0.9889, 0.9172, 0.937], ["O", 0.212, 0.1154, 0.8298], ["P", 0.665, 0.176, 0.0154], ["P", 0.0202, 0.1625, 0.2701], ["O", 0.4424, 0.4198, 0.2586], ["O", 0.1229, 0.1712, 0.3335], ["O", 0.9945, 0.5282, 0.3285], ["O", 0.5339, 0.9035, 0.5109], ["P", 0.7809, 0.5652, 0.1799], ["O", 0.0009, 0.9471, 0.0644], ["O", 0.0375, 0.6788, 0.5161], ["Si", 0.1584, 0.8923, 0.3532], ["P", 0.9513, 0.3653, 0.7193], ["O", 0.8818, 0.294, 0.6606], ["O", 0.0604, 0.3249, 0.6766], ["O", 0.1909, 0.758, 0.0557], ["P", 0.4967, 0.3437, 0.9454], ["P", 0.9939, 0.7719, 0.4468], ["O", 0.1987, 0.5596, 0.132], ["P", 0.2737, 0.6698, 0.0808], ["O", 0.8469, 0.6998, 0.6591], ["O", 0.8832, 0.82, 0.4896], ["P", 0.0927, 0.5581, 0.0895], ["O", 0.6597, 0.5996, 0.9154], ["O", 0.0502, 0.8769, 0.4243], ["O", 0.0878, 0.5854, 0.9634], ["O", 0.2569, 0.9051, 0.8592], ["Si", 0.0798, 0.6907, 0.8687], ["Si", 0.0962, 0.9986, 0.1165], ["O", 0.051, 0.4453, 0.1126], ["O", 0.8779, 0.956, 0.8882], ["O", 0.5861, 0.6948, 0.4877], ["O", 0.7619, 0.2985, 0.8259], ["O", 0.8536, 0.4575, 0.1846], ["Si", 0.9513, 0.3726, 0.1459], ["P", 0.8083, 0.7301, 0.5389], ["O", 0.0747, 0.9792, 0.8601], ["O", 0.4876, 0.5128, 0.4401], ["O", 0.0198, 0.6489, 0.7681], ["O", 0.7423, 0.2573, 0.0304], ["O", 0.6924, 0.2702, 0.6335], ["Si", 0.3135, 0.6835, 0.3263], ["O", 0.9493, 0.0911, 0.3266], ["P", 0.1836, 0.0139, 0.8864], ["P", 0.4151, 0.3314, 0.1781], ["O", 0.307, 0.3284, 0.1601], ["P", 0.5895, 0.8029, 0.5534], ["O", 0.4093, 0.3413, 0.8783], ["P", 0.2533, 0.8186, 0.7664], ["O", 0.3476, 0.6204, 0.0002], ["O", 0.2192, 0.8623, 0.6582], ["O", 0.0912, 0.1112, 0.5412], ["O", 0.3659, 0.7649, 0.7723], ["Si", 0.9145, 0.6099, 0.7349], ["O", 0.2556, 0.2933, 0.6451], ["O", 0.5567, 0.7645, 0.6781], ["Si", 0.268, 0.2929, 0.5064], ["O", 0.5772, 0.4293, 0.9027], ["O", 0.8455, 0.6067, 0.8531], ["O", 0.7959, 0.6147, 0.0498], ["O", 0.4252, 0.6418, 0.6019], ["O", 0.0061, 0.7863, 0.9238], ["O", 0.7875, 0.4372, 0.958], ["O", 0.0626, 0.1255, 0.1524], ["P", 0.9593, 0.6312, 0.2697], ["O", 0.1622, 0.3821, 0.5042], ["O", 0.6706, 0.5143, 0.7288], ["P", 0.6025, 0.5318, 0.8258], ["O", 0.4699, 0.2173, 0.2172], ["O", 0.8035, 0.6386, 0.4686], ["O", 0.8432, 0.6515, 0.2362], ["Si", 0.4587, 0.6937, 0.7122], ["O", 0.9407, 0.355, 0.8438], ["O", 0.1844, 0.0088, 0.0176], ["Si", 0.4787, 0.6389, 0.4763], ["O", 0.1647, 0.4886, 0.6903]]}, "run_times": ["r²SCAN and HSE06 on the channel's crystal in our DFT code (4 atoms): 11 s on 16 vCPUs (Intel Xeon).", "melt, quench and vibrations of the glass with PET-MAD, 6 runs (109 atoms): 1,825 to 2,871 s each on 4 vCPUs (AMD EPYC).", "r²SCAN relaxation of the glass in our DFT code, 5 runs (109 atoms): 256 to 738 s each on 16 vCPUs (Intel Xeon).", "levels of the glass in our DFT code, once with HSE06 and twice with dielectric-dependent PBE0, 5 runs (109 atoms): 315 to 502 s each on 16 vCPUs (Intel Xeon).", "r²SCAN relaxation of the glass in our DFT code, with no result: 1,311 s on 16 vCPUs (Intel Xeon).", "melt and quench of the insulator on the channel with PET-MAD, 10 runs (299 atoms): 654 to 2,004 s each on 16 vCPUs (AMD EPYC, Intel Xeon).", "r²SCAN relaxation of the stack in our DFT code, 10 runs (389 atoms): 592 to 1,245 s each on 16 vCPUs (Intel Xeon)."]}